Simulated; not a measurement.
{"formula": "NaInO2", "space_group": "R-3m", "property": "an insulator's band gap by Slater's half-occupation idea, a semilocal stand-in for GW", "method": {"name": "the DFT-1/2 method, starting from the crystal as relaxed in r²SCAN", "program": "VASP 6.6.1; Quantum ESPRESSO 7.5 for the free atoms' tabulated potentials", "run_in": "PBEsol-1/2", "in_general": "Ferreira, Marques and Teles's method (2008) adds to PBEsol the change in an atom's potential on losing half an electron, cut off to give the widest gap. It is self-consistent, without spin–orbit coupling. Against Tran and Blaha's measured gaps (2017), ours average 0.3 eV too wide for 32 semiconductors (at worst 1.0), and too narrow for five wide-gap oxides (0.5), seven wide-gap halides (1.0), and copper(I) oxide and halides (0.9). Quantum ESPRESSO's atomic code gives that change in the potential, and VASP the levels. Our own scripts trim the change, add it to the PAW data, choose the shells and radii, and find the band edges.", "caveats": ["Its base functional and its rule for d shells were kept here partly because the alternatives overshot measured gaps further, and this crystal may have been among those compared."]}, "caution": "Some of these results are doubtful; see the notes after them.", "values": {"band_gap_in_PBEsol-1/2_in_eV": 4.19, "excess_of_the_least_direct_gap_over_the_band_gap_in_PBEsol-1/2_in_eV": 0.06}, "structure": {"cell": {"a": 3.241, "c": 16.317}, "sites": [["Na", "3a", 0, 0, 0], ["In", "3b", 0, 0, 0.5], ["O", "6c", 0, 0, 0.2381]], "relaxed_in": "r²SCAN", "starting_structure": "a calculated one from the Materials Project"}, "notes_on_the_results": {"notes": ["Band gap in PBEsol-1/2, by VASP, on the structure that r²SCAN gave: 4.19 eV, indirect, from the zone-boundary point k = (0, 0, 1.5) to Γ. The least direct gap is 4.24 eV, at Γ. Here k is in the reciprocal axes of the conventional cell.", "In plain PBEsol, the valence top's projection on the atoms' orbitals is 89% O p and 11% In d. Half an electron was taken from O 2p.", "The radius was scanned on a coarser k-mesh, where plain PBEsol gives a gap of 2.04 eV. With O 2p's potential cut off at 1.24, 1.45 and 1.70 Å, the gap is 3.89, 4.18 and 4.01 eV, so 1.48 Å was taken, at the peak of a curve through those.", "With the correction, In 4d holds 12% of the top on that mesh, short of the quarter from which a shell is corrected. Correcting it too would give 4.44 eV there, in place of 4.19. That threshold is only a convention, and a like crystal may fall on its other side.", "With the correction, the projection is 87% O p and 13% In d at the valence top, and 50% In s, 25% O s and 15% O p at the conduction bottom.", "Band gap in r²SCAN itself, by our DFT code in the ground state: 2.69 eV, indirect, from the zone-boundary point k = (0, 0, 1.5) to Γ."]}, "run_times": {"this_calculation": ["VASP, PBEsol-1/2 ground state and band-edge search, with the coarser runs that choose the correction (4 atoms, 196 k-points): 70 s on 16 vCPUs (AMD EPYC)."]}}